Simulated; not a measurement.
{"formula": "Sc2RhB6", "space_group": "Pbam", "property": "surface energy and work function", "of": {"face": "(0 1 0)", "terminations": ["Sc, with RhB at 0.61 Å beneath it as cut", "Sc, with B at 0.08 Å beneath it as cut"]}, "method": {"name": "r²SCAN on a slab", "program": "dft", "known_error": "In our r²SCAN tests, work functions were 0.2 eV too low on average and up to 0.7 (37 faces of 16 crystals), and five elements' mean surface energies within 21% of measurement; compounds' are untested."}, "notes": ["The surface stress is rough: in our test on one face of a metal, it went from 0.8 to 1.9 N/m with the mesh and the thickness.", "The slab's two sides differ, so its energy and stress are their means, and any pair of numbers is in the order of the terminations.", "The slab is bare and stoichiometric. A learned potential (PET-OMat) chose its cut and starting positions, from which r²SCAN relaxed it, with its middle held. A reconstruction may have been missed, and no other thickness was tried."], "values": {"mean_surface_energy_J_per_m2": 3.13, "work_function_eV": [3.65, 4.31], "mean_tensile_surface_stress_averaged_over_directions_N_per_m": 2.0, "outer_atoms_move_out_from_slab_middle_A": [{"Sc": -0.02}, {"Sc": -0.16}]}, "structure": {"cell": {"a": 8.9, "b": 11.182, "c": 3.452}, "sites": [["Sc", "4g", 0.0558, 0.1261, 0], ["Sc", "4g", 0.1814, 0.4144, 0], ["Rh", "4g", 0.1406, 0.6803, 0], ["B", "4h", 0.0201, 0.287, 0.5], ["B", "4h", 0.0541, 0.5637, 0.5], ["B", "4h", 0.1034, 0.972, 0.5], ["B", "4h", 0.1314, 0.8187, 0.5], ["B", "4h", 0.204, 0.2377, 0.5], ["B", "4h", 0.2478, 0.0782, 0.5]], "relaxed_in": "r²SCAN", "starting_structure": "a calculated one from the Materials Project", "slab": {"atoms": 36, "thickness_A": 11.2, "surface_cell": {"a": 3.45, "b": 8.9, "gamma": 90.0}}}, "ground_state": {"method": "r²SCAN", "program": "dft", "energy_above_hull_meV_per_atom": 0, "magnetic_order": "none"}, "notes_on_the_results": {"notes": ["The cut breaks 39.1 Sc–B (2.48 to 2.66 Å), 13.0 Rh–B (2.30 Å), 13.0 Sc–Sc (2.99 to 3.41 Å), 9.8 B–B (1.73 to 1.83 Å) and 9.8 Sc–Rh (3.00 to 3.06 Å) bonds per nm², for the two new faces together.", "Another cut of this face gives 3.04 J/m², as the mean of its two sides."]}, "run_times": {"this_property": ["The learned potential PET-OMat, first guess at the structure, which DFT may not use (36 atoms): 9 s on 4 vCPUs (AMD EPYC).", "The learned potential PET-OMat, screening and relaxations of candidate slabs, 4 runs: from 65 s (at most 112 atoms, 1 face) to 6.7 min (at most 200 atoms, 9 faces) on 16 vCPUs (AMD EPYC), summing to 16 min.", "r²SCAN relaxation in a fixed cell, 4 runs (cell with vacuum): from 68 s (36 atoms, 55 k-points, 6 steps) to 4.2 min (72 atoms, 44 k-points, 7 steps) on 16 vCPUs, summing to 9.3 min.", "r²SCAN single point, 7 runs: from 50 s (36 atoms, 640 k-points) to 5.3 min (180 atoms, 28 k-points, cell with vacuum) on 16 vCPUs (Intel Xeon), summing to 16 min.", "Together these used 11 vCPU-hours.", "These runs were for 4 cuts of its faces together."]}}